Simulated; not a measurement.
{"formula": "K2SrP4O12", "space_group": "I-4", "property": "point defect", "of": {"defect": "interstitial K"}, "method": {"name": "DD-RSH-CAM supercell at one k-point, with the atoms held where r²SCAN left them after a search in PBEsol, and corrected for its size", "program": "VASP 6.6.1, with our DFT code for the band gap and the permittivities, and pydefect 0.10.1 for the correction", "known_error": "This sort of defect wasn't checked systematically, but donors' levels deeper than 0.1 eV were 0.4 eV from measured ones on average, and anion vacancies' 0.2 eV."}, "notes": ["Only a few of its possible places were calculated, so a lower one may have been missed. Only the nearest neighbours are listed, so longer bonds may be left out.", "In our tests on nine oxides of Zn, Cd or main-group metals, DD-RSH-CAM's gap was always wider than the measured one, by 0.7 eV on average. So this gap may be too wide, and levels may lie nearer one edge or both than is given.", "The remaining notes are on the crystal's structure and ground state.", "The gap in r²SCAN is typically 20 to 30% too narrow, by our tests."], "caution": "Some of these results are doubtful; see the notes after them.", "structure": {"cell": {"a": 7.441, "c": 10.164}, "sites": [["K", "4e", 0, 0, 0.1737], ["Sr", "2c", 0, 0.5, 0.25], ["P", "8g", 0.1586, 0.2193, 0.5338], ["O", "8g", 0.0535, 0.8045, 0.5651], ["O", "8g", 0.1134, 0.6926, 0.0415], ["O", "8g", 0.1887, 0.7521, 0.3369]], "relaxed_in": "r²SCAN", "starting_structure": "a measured one from the Crystallography Open Database"}, "values": {"host_band_gap_eV": 10.71, "stable_charges": [1, 0], "further_charges_may_be_stable": true, "transition_levels": [{"charges": "+1/0", "above_valence_band_eV": 9.45, "below_conduction_band_eV": 1.26}]}, "ground_state": {"method": "r²SCAN", "program": "our DFT code", "energy_above_hull_meV_per_atom": 0, "magnetic_order": "none"}, "notes_on_the_results": {"notes": ["Charges from +1 to −1 were calculated, in a supercell of 76 atoms whose images lie 10.5 Å apart. There, at one k-point, VASP relaxed five defect structures with PBEsol, and then, with r²SCAN, the best at each charge that the defect held. A relaxation stops, often at its first step in the second functional, once it is predicted to gain under 4 meV more in the first or 8 meV in the second, and that gain is counted. One that runs out of steps may have up to 50 meV left. The size correction (after Kumagai and Oba) uses a static permittivity of 5.5 to 6.1 by axis.", "VASP then ran DD-RSH-CAM on two of the defect's structures and on the perfect cell, with the atoms held. Those are the states that were stable in r²SCAN or might become so, and the hybrid hasn't tested any other charge. The valence-band top is the perfect cell's highest level, moved by r²SCAN's step from its k-point to the true top, and the gap of 10.7 eV is DD-RSH-CAM's by our DFT code. DD-RSH-CAM's share of exact exchange falls from 100% at short range to 43% at long range, which is the inverse of the crystal's electronic permittivity, and is half way between at 0.3 Å.", "As the Fermi level rises through the gap, the defect's charge goes from +1 to 0. (+1/0) lies 9.45 eV above the valence-band top and 1.26 eV below the conduction-band bottom. No negative state was found to be stable in the gap (but no starting structure put a second electron into the first one's distortion).", "Counting from the valence-band top, the study from r²SCAN's energies, in HSE06's gap of 7.6 eV, has (+1/0) at 5.54 eV. That puts (+1/0) 2.10 eV below HSE06's conduction-band bottom. Not all of that study's levels are settled.", "At a charge of +1, it has 12 O at 2.96 to 3.36 Å and 4 P at 3.26 Å. At a charge of 0, with one unpaired electron and 62% of the atoms' spin on one P and one O, it has 8 O at 2.65 to 3.12 Å.", "At a charge of 0, DD-RSH-CAM leaves a force of 1.3 eV/Å, net of any in the perfect cell, on an atom, so that state might gain up to some tenths of an eV by relaxing. The study in r²SCAN traps an electron 2.10 eV from the conduction-band bottom, at a charge of 0. Methods can differ by half an eV or more on such a carrier, even on one structure."]}, "run_times": {"this_property": ["Our DFT code, r²SCAN DFPT permittivity and Born charges with their ground state (19 atoms, 45 k-points): 67 s on 16 vCPUs (AMD EPYC).", "Our DFT code, RPA@r²SCAN dielectric matrix at one q-point with its ground state (19 atoms, 4 k-points, 1,174 empty bands, 150 eV screening cutoff): 48 s on 16 vCPUs (AMD EPYC).", "Our DFT code, DD-RSH-CAM single point (19 atoms, 16 k-points): 18 s on 16 vCPUs (AMD EPYC).", "Our DFT code, DD-RSH-CAM's screened stand-in single point with band energies (19 atoms, 16 k-points, bands at 1 k-point): 22 s on 16 vCPUs (AMD EPYC).", "Our DFT code, r²SCAN single point (19 atoms, 45 k-points): 7 s on 4 vCPUs (Intel Xeon).", "Our DFT code, HSE06 single point with band energies (19 atoms, 16 k-points, bands at 1 k-point): 42 s on 16 vCPUs (Intel Xeon).", "Our DFT code, r²SCAN single point with band energies (19 atoms, 4×4×4 k-mesh, bands at 4 k-points): 13 s on 4 vCPUs (Intel Xeon).", "Our DFT code, r²SCAN DFPT Γ-point phonons, permittivity and Born charges with their ground state (19 atoms, 45 k-points): 7.2 min on 16 vCPUs (Intel Xeon).", "pydefect, finite-size charge corrections, 10 runs: 2 to 6 s each on 4 vCPUs (AMD EPYC), summing to 25 s.", "Its runs, timed or not, include those on the perfect crystal, and the semilocal search for the defect's structures."]}}